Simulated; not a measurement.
{"property": "hyperfine couplings of a paramagnetic defect, as ESR and ENDOR would see them", "host": "β-Si₃N₄", "formula": "Si3N4", "defect": "C on a site of N next to C on a site of Si", "symbol": "C_N–C_Si", "charge": 2, "spin_S": "1/2", "lies_on": "site 1 of N's 2 kinds (3 Si at a mean 1.73 Å in the crystal)", "method": "Every coupling is calculated by DFT, and not measured, in the plane-wave PAW program VASP 6.6.1 (a patched build), with the tensors as in Szász, Hornos, Marsman and Gali (Phys. Rev. B 88, 075202). Each is under its method's name: the screened hybrid HSE06; DD-PBE0, an unscreened hybrid with a share of 1/ε∞ = 0.248 of exact exchange (with ε∞ from r²SCAN in our DFT code); the meta-GGA r²SCAN; or the GGA PBEsol. With less exact exchange a trapped carrier tends to spread further. The cell has 168 sites, on r²SCAN's lattice from our DFT code, with the Γ point alone, a cutoff of 400 eV and the PAW files C, N and Si_GW. The starting structure and the spin came from an earlier search over sites, shapes and spins, in r²SCAN and HSE06 in our DFT code. HSE06 relaxed it at that spin, aiming at forces under 0.05 eV/Å. Each method was then made self-consistent at that one structure and spin, from HSE06's orbitals. The contact term includes VASP's perturbative term for the core's polarisation at C and N, which VASP finds with a GGA's potential in every method. It leaves out the frozen core's polarisation at Si. The calculation is scalar-relativistic, with no spin–orbit coupling, and so has no g shift and no orbital term. It has no vibrations either. Nuclear spins, moments and abundances are from EasySpin's table, after Stone (IAEA INDC(NDS)-0658 and 0650).", "lab_check": "For nuclei other than transition-metal guests' own, the method passed its check against 73 measured couplings of 45 centres: HSE06's median error in a coupling's size was 7%, with 65 within 30%. DD-PBE0's was 7%, r²SCAN's 10% and PBEsol's 19%. HSE06's median error in 16 measured quadrupole couplings' sizes was 8%, and 58 of 71 centres had the point group of their source's model. Signs weren't checked, and many of the measured values were read from abstracts or from others' tables. Another 8 measured centres have no finished calculation.", "known_error": "In tests in HSE06 on a few centres, the largest coupling of the atom with the most spin changed by up to 7% in a cell twice as large (5 centres, in SiC, AlN, Si₃N₄ and HfO₂), by up to 3% with a higher cutoff and finer grids (9 centres), and by under 1% when relaxed further (10). In the first two of those tests, weaker couplings changed by up to 11% and 6%. All of those were at the Γ point. For five more centres in smaller cells of InGaZnO₄, In₂O₃ and ZnO, three of them at a mean-value point, the higher cutoff and finer grids changed none by over 4%. In narrower gaps the spin reaches further, and the errors are larger: for Se⁺ in Si, in PBEsol, 512 sites on a mesh changed the nearest Si's coupling by about 20%, and a weaker one by over a factor of two. Each PAW file was tested on a few small radicals or free ions, against all-electron X2C in PySCF in the same functional, with the coupling's operator by our own code. Each isotope below has VASP's error in a for the worst test with s-like spin, and for the worst with pure p or d spin, whose a comes from polarisation alone, where there was such a test. Those errors are percentages of the all-electron HSE06 value, and a positive one lies on the side away from zero. With p or d spin, much of r²SCAN's and PBEsol's difference from HSE06 in a is this error in the core's treatment, so b and the atoms' spins compare the functionals more fairly. The field gradients weren't tested in that way. Quadrupole couplings of B, Zn, Ga, Ge and In may be somewhat off. Searching 61 defects again, with three times the random moves, found a lower state at 7 of their 183 stable charges (4%).", "definitions": "Couplings are for H = S·A·I, with the state's whole spin S, and include the sign of the isotope's magnetic moment. The isotropic part a is the contact term. The axial part b is half of the dipolar principal value of largest size, so an axial tensor has a + 2b along its axis and a − b across it. At g = 2, 28.0 MHz splits a line by 1 mT. Vzz is the electric field gradient's principal value of largest size, and η is |Vxx − Vyy|/|Vzz|. In the methods other than HSE06, b and Vzz are from the principal values whose axes lie nearest to HSE06's. An atom's spin is the net spin, in electrons, of all the space that is nearer to it than to any other atom, so a vacancy's is shared among its neighbours. The parts by angular momentum are those within its PAW sphere, which misses much of a diffuse orbital and can take in some of a neighbour's. Places are in Å from the defect's middle. They and the axes are in the Cartesian frame of the primitive cell below. A small v is a vacancy.", "structure_in_HSE06": {"in_words": "One C lies between the sites, with 1 N at 1.44 Å, 1 C at 1.47 Å and 1 Si at 1.95 Å. One C lies 0.42 Å from a 4-fold site of Si, with 2 N at 1.36 Å and 1 C at 1.47 Å. A 3-fold site of N is empty, 1.31 Å from the C and 1.93 Å from the C. Those two atoms are 1.47 Å apart.", "atoms_as_element_x_y_z_spin": ["C 0.66 -0.14 0.00 0.76", "C -0.63 -0.84 0.00 0.00", "N -1.10 -1.21 1.23 0.02", "N -1.10 -1.21 -1.23 0.02", "N 1.55 -1.27 0.00 0.04", "Si 1.67 1.52 -0.01 -0.01", "Si -2.02 2.46 0.01 0.00"]}, "spin_on_all_atoms_by_element": {"HSE06": {"C": 0.76, "N": 0.18, "Si": 0.05}, "DD-PBE0": {"C": 0.76, "N": 0.18, "Si": 0.05}, "r²SCAN": {"C": 0.76, "N": 0.19, "Si": 0.05}, "PBEsol": {"C": 0.7, "N": 0.23, "Si": 0.07}}, "isotopes": {"¹³C": {"I": "1/2", "γ/2π_MHz/T": 10.708, "natural_abundance_percent": 1.07, "tests_on_radicals": {"with s-like spin": {"all_electron_a_in_HSE06_MHz": 288, "VASP's_error_percent": {"HSE06": 1, "r²SCAN": 9, "PBEsol": 5}}, "with pure p spin": {"all_electron_a_in_HSE06_MHz": 83.2, "VASP's_error_percent": {"HSE06": 5, "r²SCAN": 40, "PBEsol": 19}}, "VASP's_error_in_b_in_HSE06_percent": 3}}, "²⁹Si": {"I": "1/2", "γ/2π_MHz/T": -8.465, "natural_abundance_percent": 4.6832, "tests_on_radicals": {"with s-like spin": {"all_electron_a_in_HSE06_MHz": -416, "VASP's_error_percent": {"HSE06": 1, "r²SCAN": -5, "PBEsol": 2}}, "with pure p spin": {"all_electron_a_in_HSE06_MHz": -145, "VASP's_error_percent": {"HSE06": 3, "r²SCAN": -15, "PBEsol": 8}}, "VASP's_error_in_b_in_HSE06_percent": -1}}, "¹⁴N": {"I": "1", "γ/2π_MHz/T": 3.078, "Q_barn": 0.02044, "natural_abundance_percent": 99.632, "tests_on_radicals": {"with s-like spin": {"all_electron_a_in_HSE06_MHz": 127, "VASP's_error_percent": {"HSE06": 2, "r²SCAN": 13, "PBEsol": 5}}, "with pure p spin": {"all_electron_a_in_HSE06_MHz": 26.2, "VASP's_error_percent": {"HSE06": 6, "r²SCAN": 67, "PBEsol": 22}}, "VASP's_error_in_b_in_HSE06_percent": 3}}}, "about_the_shells": "No symmetry was imposed on the runs. The approximate point group has those of the crystal's operations that keep the nearby atoms within 0.07 Å (0.2 Å in a flexible network, if its bonds match), and the main spins and their couplings within 15%, in HSE06 or on a mesh if one was run. Spins and tensors are averaged over it, since the supercell and its k-point often have less symmetry than the defect. Where they split like nuclei by more than that, the group found is too low. A shell is the nuclei of one element that lie about as far from the defect's middle and whose principal values match within about 5% of the largest, by symmetry or by chance. Its values are their mean, and its place, neighbours and axis are those of one of them. Only the defect's own atoms, those with the most spin and the most strongly coupled are given, and none that lies nearly as close to the defect's image in the next cell. The values are for one frozen structure, whose spin can be gathered on fewer atoms than ESR finds. A real centre that hops or tunnels between like distortions shows their average, and one on another of the host's sites may differ.", "approximate_point_group": "Cs", "shells": [{"nucleus": "¹³C", "count": 1, "role": "the defect's own and the one with the most spin in HSE06", "place_Å": "0.66 -0.14 0.00", "neighbours": "1 N at 1.44 Å, 1 C at 1.47 Å and 1 Si at 1.95 Å", "spin_on_each_atom": {"HSE06": 0.765, "DD-PBE0": 0.765, "r²SCAN": 0.766, "PBEsol": 0.7}, "spin_in_its_sphere_in_HSE06": {"s": 0.031, "p": 0.429}, "isotropic_a_MHz": {"HSE06": 118, "DD-PBE0": 118, "r²SCAN": 179, "PBEsol": 82.4}, "core's_part_of_a_in_HSE06_MHz": -93.4, "axial_b_MHz": {"HSE06": 78.8, "DD-PBE0": 79.0, "r²SCAN": 81.6, "PBEsol": 72.4}, "principal_values_in_HSE06_MHz": [276, 40.1, 38.8], "axis_of_b_in_HSE06": "0.00 0.00 1.00"}, {"nucleus": "¹³C", "count": 1, "role": "the defect's own", "place_Å": "-0.63 -0.84 0.00", "from_the_nearest_atom_with_the_most_spin_Å": 1.47, "neighbours": "2 N at 1.36 Å and 1 C at 1.47 Å", "spin_on_each_atom": {"HSE06": -0.001, "DD-PBE0": -0.001, "r²SCAN": -0.006, "PBEsol": 0.004}, "spin_in_its_sphere_in_HSE06": {"s": -0.005, "p": -0.017}, "isotropic_a_MHz": {"HSE06": -34.5, "DD-PBE0": -34.4, "r²SCAN": -35.1, "PBEsol": -27.7}, "core's_part_of_a_in_HSE06_MHz": 3.09, "axial_b_MHz": {"HSE06": -1.63, "DD-PBE0": -1.63, "r²SCAN": -1.72, "PBEsol": -1.61}, "principal_values_in_HSE06_MHz": [-37.7, -33.9, -31.8], "axis_of_b_in_HSE06": "-0.33 0.95 0.00"}, {"nucleus": "²⁹Si", "count": 2, "place_Å": "2.27 -1.87 1.47", "from_the_nearest_atom_with_the_most_spin_Å": 2.78, "neighbours": "4 N at 1.71 to 1.74 Å", "spin_on_each_atom": {"HSE06": 0.021, "DD-PBE0": 0.021, "r²SCAN": 0.022, "PBEsol": 0.022}, "spin_in_its_sphere_in_HSE06": {"s": 0.008, "p": 0.013, "d": 0.003}, "isotropic_a_MHz": {"HSE06": -69.3, "DD-PBE0": -69.4, "r²SCAN": -72.9, "PBEsol": -71.7}, "axial_b_MHz": {"HSE06": -5.01, "DD-PBE0": -5.02, "r²SCAN": -4.97, "PBEsol": -5.07}, "principal_values_in_HSE06_MHz": [-79.3, -64.4, -64.1], "axis_of_b_in_HSE06": "0.55 -0.35 0.76"}, {"nucleus": "²⁹Si", "count": 1, "place_Å": "1.67 1.52 -0.01", "from_the_nearest_atom_with_the_most_spin_Å": 1.95, "neighbours": "3 N at 1.73 to 1.77 Å and 1 C at 1.95 Å", "spin_on_each_atom": {"HSE06": -0.011, "DD-PBE0": -0.011, "r²SCAN": -0.016, "PBEsol": -0.006}, "spin_in_its_sphere_in_HSE06": {"s": -0.006, "p": -0.012, "d": 0.003}, "isotropic_a_MHz": {"HSE06": 48.2, "DD-PBE0": 48.1, "r²SCAN": 53.6, "PBEsol": 37.8}, "axial_b_MHz": {"HSE06": 2.42, "DD-PBE0": 2.42, "r²SCAN": 2.72, "PBEsol": 1.76}, "principal_values_in_HSE06_MHz": [53.0, 45.9, 45.6], "axis_of_b_in_HSE06": "0.88 0.47 0.00"}, {"nucleus": "¹⁴N", "count": 2, "place_Å": "-1.10 -1.21 1.23", "from_the_nearest_atom_with_the_most_spin_Å": 2.4, "neighbours": "1 C at 1.36 Å and 2 Si at 1.80 to 1.86 Å", "spin_on_each_atom": {"HSE06": 0.023, "DD-PBE0": 0.023, "r²SCAN": 0.024, "PBEsol": 0.023}, "spin_in_its_sphere_in_HSE06": {"s": 0.004, "p": 0.014}, "isotropic_a_MHz": {"HSE06": 11.3, "DD-PBE0": 11.3, "r²SCAN": 11.8, "PBEsol": 11.1}, "core's_part_of_a_in_HSE06_MHz": -0.89, "axial_b_MHz": {"HSE06": 1.25, "DD-PBE0": 1.25, "r²SCAN": 1.31, "PBEsol": 1.27}, "principal_values_in_HSE06_MHz": [13.8, 10.1, 9.98], "axis_of_b_in_HSE06": "0.81 0.41 -0.42", "quadrupole_coupling_eQVzz/h_MHz": {"HSE06": 2.45, "DD-PBE0": 2.46, "r²SCAN": 2.5, "PBEsol": 2.27}, "η_in_HSE06": 0.34}, {"nucleus": "²⁹Si", "count": 2, "place_Å": "-2.52 -2.30 -1.41", "from_the_nearest_atom_with_the_most_spin_Å": 4.1, "neighbours": "4 N at 1.71 to 1.80 Å", "spin_on_each_atom": {"HSE06": 0.005, "DD-PBE0": 0.005, "r²SCAN": 0.005, "PBEsol": 0.006}, "spin_in_its_sphere_in_HSE06": {"s": 0.001, "p": 0.003, "d": 0.001}, "isotropic_a_MHz": {"HSE06": -10.4, "DD-PBE0": -10.4, "r²SCAN": -11.6, "PBEsol": -12.9}, "axial_b_MHz": {"HSE06": -1.29, "DD-PBE0": -1.29, "r²SCAN": -1.35, "PBEsol": -1.41}, "principal_values_in_HSE06_MHz": [-13.0, -9.18, -9.08], "axis_of_b_in_HSE06": "0.79 0.61 0.07"}, {"nucleus": "¹⁴N", "count": 1, "place_Å": "1.55 -1.27 0.00", "from_the_nearest_atom_with_the_most_spin_Å": 1.44, "neighbours": "1 C at 1.44 Å and 2 Si at 1.74 Å", "spin_on_each_atom": {"HSE06": 0.036, "DD-PBE0": 0.036, "r²SCAN": 0.036, "PBEsol": 0.044}, "spin_in_its_sphere_in_HSE06": {"s": -0.002, "p": 0.01}, "isotropic_a_MHz": {"HSE06": -6.23, "DD-PBE0": -6.29, "r²SCAN": -2.07, "PBEsol": -5.7}, "core's_part_of_a_in_HSE06_MHz": -1.11, "axial_b_MHz": {"HSE06": 2.18, "DD-PBE0": 2.18, "r²SCAN": 2.06, "PBEsol": 2.35}, "principal_values_in_HSE06_MHz": [-8.6, -8.23, -1.86], "axis_of_b_in_HSE06": "0.00 0.00 1.00", "quadrupole_coupling_eQVzz/h_MHz": {"HSE06": -3.96, "DD-PBE0": -3.97, "r²SCAN": -3.87, "PBEsol": -3.66}, "η_in_HSE06": 0.71}, {"nucleus": "¹⁴N", "count": 2, "place_Å": "-0.02 1.01 -2.74", "from_the_nearest_atom_with_the_most_spin_Å": 3.04, "neighbours": "3 Si at 1.73 to 1.76 Å", "spin_on_each_atom": {"HSE06": 0.021, "DD-PBE0": 0.021, "r²SCAN": 0.021, "PBEsol": 0.025}, "spin_in_its_sphere_in_HSE06": {"s": 0.001, "p": 0.013}, "isotropic_a_MHz": {"HSE06": 2.93, "DD-PBE0": 2.92, "r²SCAN": 3.46, "PBEsol": 2.69}, "core's_part_of_a_in_HSE06_MHz": -0.97, "axial_b_MHz": {"HSE06": 1.16, "DD-PBE0": 1.16, "r²SCAN": 1.26, "PBEsol": 1.3}, "principal_values_in_HSE06_MHz": [5.25, 1.78, 1.77], "axis_of_b_in_HSE06": "0.10 -0.23 0.97", "quadrupole_coupling_eQVzz/h_MHz": {"HSE06": -1.99, "DD-PBE0": -2.0, "r²SCAN": -1.93, "PBEsol": -1.8}, "η_in_HSE06": 0.03}], "agreement_between_methods": {"about": "Each is against HSE06. The overlap is 1 − Σ|s − s′|/Σ(|s| + |s′|) over all atoms, and is 1 where their spins are the same. The counts and the mean are over the shells above that have a principal value of 5 MHz or more in HSE06, and the mean is of the changes' sizes, in the principal value whose axis lies nearest to that of HSE06's largest. DD-PBE0 has nearly HSE06's share of exact exchange in this host, so their agreement is little test.", "DD-PBE0": {"overlap_of_the_atoms'_spins": 1.0, "shells_with_the_same_sign_of_a": "8 of 8", "same_strongest_shell": true, "mean_change_in_the_largest_principal_value_percent": 0}, "r²SCAN": {"overlap_of_the_atoms'_spins": 0.99, "shells_with_the_same_sign_of_a": "8 of 8", "same_strongest_shell": true, "mean_change_in_the_largest_principal_value_percent": 15}, "PBEsol": {"overlap_of_the_atoms'_spins": 0.94, "shells_with_the_same_sign_of_a": "8 of 8", "same_strongest_shell": true, "mean_change_in_the_largest_principal_value_percent": 11}}, "host_crystal": {"space_group": "P6_3/m", "primitive_cell_Å": ["0.0000 0.0000 -2.9061", "3.8027 -6.5865 0.0000", "-7.6055 0.0000 0.0000"], "supercell_matrix": [[0, 2, 1], [0, 1, -1], [-4, -1, 0]], "nearest_image_Å": 13.2}, "run_times": ["a rough start in PBEsol or PBEsol+U, an HSE06 relaxation, and the couplings in HSE06 and then in the three other methods, in VASP (168 atoms): 4,680 s on 16 vCPUs (AMD EPYC)."]}